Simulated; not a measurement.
{"formula": "Bi4ZnO9", "space_group": "P2/c", "property": "elastic stiffness", "method": {"name": "r²SCAN, from the stresses under strains of about 1% with the atoms relaxed, at 0 K", "program": "dft", "known_error": "In our tests of r²SCAN on semiconductors and insulators without moments, the bulk modulus was typically 6% from the measured one (167 crystals), and the shear modulus 4%, mostly too high (57)."}, "notes": ["The constants are the independent ones, in Voigt's notation, with x along a and y in the plane of a and b.", "The first three moduli are a polycrystal's, as Hill's means of Reuss's and Voigt's bounds, and they give the sound speeds and the Debye temperature. The hydrostatic bulk modulus is a single crystal's, in the limit of zero pressure. The minimum conductivity is Cahill's estimate of what vibrations alone would carry in the same solid fully disordered, at high temperature, and isn't the crystal's.", "An elastically stable crystal can still have unstable vibrations.", "The values leave out spin–orbit coupling.", "The remaining notes are on the crystal's structure and ground state.", "The gap of an oxide of Zn, Cd, In or tetravalent Sn in r²SCAN is often half the real one."], "structure": {"cell": {"a": 8.087, "b": 5.69, "c": 11.118, "beta": 128.01}, "sites": [["Bi", "4g", 0.2049, 0.1856, 0.0628], ["Bi", "4g", 0.3701, 0.283, 0.849], ["Zn", "2e", 0, 0.2103, 0.25], ["O", "2f", 0.5, 0.0515, 0.25], ["O", "4g", 0.1212, 0.1452, 0.612], ["O", "4g", 0.1686, 0.3785, 0.2038], ["O", "4g", 0.2407, 0.0016, 0.4136], ["O", "4g", 0.3097, 0.4537, -0.0009]], "relaxed_in": "r²SCAN", "starting_structure": "a calculated one from the Alexandria database"}, "values": {"bulk_modulus_GPa": 87.1, "shear_modulus_GPa": 37.9, "young_modulus_GPa": 99.3, "poisson_ratio": 0.31, "elastically_stable": true, "elastic_constants_GPa": {"C11": 132, "C12": 63.6, "C13": 68.1, "C22": 142, "C23": 66.9, "C33": 142, "C44": 35.7, "C55": 45.5, "C66": 38.3, "C15": -20.0, "C25": -12.1, "C35": -18.6, "C46": 1.6}, "density_g_per_cm3": 8.61, "hydrostatic_bulk_modulus_GPa": 83.8, "bulk_modulus_bounds_GPa": [83.8, 90.4], "shear_modulus_bounds_GPa": [37.4, 38.4], "universal_anisotropy_index": 0.22, "bulk_over_shear_modulus": 2.3, "young_moduli_along_x_y_z_GPa": [88.3, 101, 95.0], "linear_compressibilities_along_x_y_z_per_TPa": [4.58, 3.61, 3.74], "longitudinal_sound_speed_km_per_s": 4.0, "transverse_sound_speed_km_per_s": 2.1, "mean_sound_speed_km_per_s": 2.35, "debye_temperature_K": 287, "minimum_lattice_thermal_conductivity_W_per_m_K": 0.77}, "ground_state": {"method": "r²SCAN", "program": "dft", "energy_above_hull_meV_per_atom": 64, "magnetic_order": "none"}, "run_times": {"this_property": ["r²SCAN relaxation in a fixed cell for the elastic constants, 9 runs (28 atoms, 54 k-points): from 18 s (7 steps) to 86 s (8 steps) on 16 vCPUs, summing to 7.4 min."]}}